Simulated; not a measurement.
{"formula": "LiSi2B", "space_group": "P4_2/nmc", "property": "band gap", "method": {"name": "HSE06, without phonons or spin–orbit coupling, but for the values that name the coupling", "program": "dft", "known_error": "In our tests on 150 semiconductors to which it gave 1 to 4 eV, HSE06 missed the measured gap by 0.3 eV on average, and was up to about 1 eV too narrow in ionic ones."}, "notes": ["HSE06's band edges were sought on its k-mesh, at points where the ground state's bands lie at or near their edges, and where its own levels pointed to a narrower gap. So a place that symmetry doesn't fix is usually taken from those bands, and is only rough.", "Coordinates of k are in the reciprocal axes of the conventional cell."], "values": {"band_gap_eV": 1.6, "gap_type": "indirect", "valence_top_at": "Γ", "conduction_bottom_at": "near k = (0.43, 0, 0.24)", "least_direct_gap_eV": 1.74, "least_direct_gap_at": "Γ", "band_gap_with_spin_orbit_eV": 1.6}, "structure": {"origin_choice": 2, "cell": {"a": 6.821, "c": 8.825}, "sites": [["Li", "8g", 0.25, 0.5037, 0.077], ["Si", "8g", 0.25, 0.0692, 0.3639], ["Si", "8g", 0.25, 0.5668, 0.6203], ["B", "8f", 0.5083, 0.4917, 0.25]], "relaxed_in": "r²SCAN", "starting_structure": "a calculated one from the Materials Project"}, "ground_state": {"method": "r²SCAN", "program": "dft", "energy_above_hull_meV_per_atom": 5, "band_gap_eV": 1.3, "magnetic_order": "none"}, "notes_on_the_results": {"notes": ["Spin–orbit coupling doesn't change the gap in r²SCAN on this structure, and so is taken not to change HSE06's."]}, "run_times": {"this_property": ["HSE06 single point with band energies (32 atoms, 32 k-points, bands at 3 k-points): 36 s on 16 vCPUs (AMD EPYC).", "r²SCAN+SOC single point with band energies (32 atoms, 36 k-points, with a search for the band edges over many further k-points): 16 s on 16 vCPUs (AMD EPYC).", "Together these used 14 vCPU-minutes.", "Of these, the runs added for a study of the band edges with spin–orbit coupling (methods run: r²SCAN+SOC) used 4.3 vCPU-minutes.", "A calculation may also rest on runs that weren't added for it."]}}